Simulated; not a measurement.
{"material": "amorphous SiO₂/largely crystalline HfO₂ with an oxide layer of 50% W and 50% Zr, at 10.9×10¹⁴ cations/cm²", "family": "thinner and thicker dipole layers between amorphous silica and largely crystalline hafnia", "design": {"dopant": "Zr", "codopant": "W", "share": 50, "cations": 12}, "added_cations_1e14_per_cm2": {"W": 5.44, "Zr": 5.44}, "method": "Learned potentials made this structure. NEP89 quenched the two films, and PET-MAD relaxed them, and then, with every mass set to 25 u, melted the middle of the stack at 5000 K, held it at 3200 K for 4.5 ps, cooled it to 1400 K in 9 ps and then to 100 K, and relaxed it. r²SCAN at 500 eV (PAW, Γ point, dipole correction) then relaxed it for up to 12 steps, towards 0.12 eV/Å. Atoms tagged 0 stayed where the potentials put them, and those tagged 2 moved as one body. The undoped stacks' and crystalline oxides' values were calculated beforehand in the DFT code, with the same PAW files. A threshold shift is the vacuum step of a blank, which is the same stack with a layer of HfO₂, less this stack's. The blank's layer has as many cations as this one. What HSE06 adds to the blank is taken from a blank with eight. No cell was tested for whether bonds still join the silica to the hafnia.", "check_against_measurements": "At this dose the method failed its check. With La, Al and Y, mean shifts from the blank were 0.37 V off, where predicting no shift gives 0.29, though the three came out in the measured order. From the stack with no layer, which wasn't the check's zero, they were 0.20 V off. The measured values were interpolated or scaled from other doses, and the other elements and quantities are unchecked at this one. No measured shift was compared for W. No measured shift was compared for Zr.", "limits": "There is no silicon channel, gate metal or fixed charge, and the layer was put at the interface by hand. The potentials have no explicit long-range electrostatics. PET-MAD's energies favour large dipoles more than r²SCAN's do, so it probably exaggerates differences between layers. The slab's free faces can set its gap. The melt's height is fixed by an assumed volume for each oxide, which the added thickness mostly repeats.", "note": "This is one small glass. Its step scatters from glass to glass by 0.6 to 1.2 V, depending on the layer, so only the mean of many is a prediction. A state's shares are as the DFT code divides it among the atoms, and another division would give other shares.", "zero_of_the_shifts": "The blank only adds HfO₂ to HfO₂, which should shift nothing, yet its vacuum step lies 0.41 ± 0.05 V from that of the stack with no layer, for an unknown cause. So the zero of these shifts is unsure by about that much, and those from the blank were mostly more negative than the measured ones. This layer's mean shift is negative from the blank and positive from the stack with no layer, so the calculation doesn't show which way it moves a threshold.", "threshold_shift_of_all_cells_V": {"mean": -0.16, "standard_error": 0.068, "cells": 128, "mean_from_the_stack_with_no_layer": 0.25}, "r2SCAN": {"vacuum_step_hafnia_less_silica_eV": -1.774, "slab_gap_eV": 3.129, "highest_filled_state_shares": {"O": 0.95, "Si": 0.0, "Hf": 0.05, "Zr": 0.0, "W": 0.01}, "lowest_empty_state_shares": {"O": 0.37, "Si": 0.0, "Hf": 0.03, "Zr": 0.06, "W": 0.54}, "threshold_shift_V": 0.706, "largest_force_left_eV_per_angstrom": 0.188, "dopants": {"W": {"effective_coordination_number": 4.87, "oxygen_bond_angstrom": 1.854, "share_of_its_oxygens_on_Si": 0.2, "share_of_its_oxygens_on_Hf": 0.37}, "Zr": {"effective_coordination_number": 4.6, "oxygen_bond_angstrom": 2.031, "share_of_its_oxygens_on_Si": 0.3, "share_of_its_oxygens_on_Hf": 0.22}}, "Si_O_Si_bridges": 41, "oxygens_on_one_Si": 14, "O_O_bonds": 0}, "structure_from_the_learned_potentials": {"cell_angstrom": [10.5, 10.5, 32.0], "elements": "O O Si O Si O Si O O O O Si O Si O O Si O O O O O O Si O O O O Si O O O Si Si Si O O Si O O Si O Si O O Si Si O O Si O Si Si O Si Si O O O O O O O O O O O Si O O Si Si Hf O O Hf O Hf Hf O O O O O O Hf O Hf O O O O O Hf Hf O Hf Hf O O Hf Hf O O Hf Hf Hf O O Hf O Hf O O O O O O Hf Hf O O O Hf O Hf O O O O O O O O O O O O Hf O O O Hf Hf O O O O Zr O O O W O Zr O O Zr O O O O O Zr O O O W O O O O W O O W O O O Zr O O W W O Zr", "tags": "111000110001001010101111110011110111101001001100010100001011100110110101222222112212222211212222122111211211212111222212121211211121111121121121111111111111111111111111111111111111111111", "positions_angstrom": [[8.361, 4.319, 10.805], [3.538, 5.808, 10.03], [0.756, 7.208, 11.542], [10.055, 2.446, 9.251], [4.059, 4.326, 6.301], [10.076, 6.903, 8.093], [4.894, 6.418, 10.655], [7.962, 1.814, 12.439], [9.13, 8.247, 6.215], [6.52, 6.773, 8.056], [8.006, 0.011, 6.147], [4.194, 0.196, 12.132], [5.602, 4.932, 6.236], [1.937, 6.441, 5.994], [1.295, 7.462, 10.032], [5.473, 0.71, 6.884], [8.075, 6.484, 14.255], [7.048, 4.171, 8.288], [7.986, 6.888, 12.663], [9.766, 10.467, 8.0], [9.104, 0.446, 10.514], [5.427, 7.84, 10.064], [3.992, 0.492, 10.561], [3.218, 1.612, 9.736], [3.804, 3.119, 9.945], [10.057, 8.274, 11.773], [3.003, 5.303, 5.455], [2.064, 6.485, 7.619], [8.749, 0.412, 12.101], [7.432, 4.983, 14.283], [1.492, 4.162, 9.556], [5.676, 0.764, 12.386], [3.913, 1.186, 6.728], [8.453, 8.125, 11.695], [6.994, 4.118, 9.982], [5.113, 8.171, 14.349], [3.878, 9.171, 12.406], [9.46, 9.825, 6.51], [6.044, 5.338, 10.457], [7.665, 1.368, 8.341], [1.809, 9.397, 6.251], [8.025, 7.837, 10.147], [6.841, 5.403, 7.233], [6.835, 9.361, 8.26], [7.861, 9.532, 12.235], [0.742, 2.868, 10.233], [6.793, 7.977, 9.115], [0.389, 10.054, 5.726], [3.007, 0.001, 6.018], [6.408, 2.181, 12.176], [3.948, 2.685, 6.009], [3.076, 4.438, 9.314], [1.074, 7.456, 8.454], [0.328, 6.162, 5.688], [9.141, 1.09, 9.016], [9.542, 6.713, 6.566], [9.627, 3.252, 14.226], [3.537, 4.511, 7.782], [6.326, 2.767, 10.659], [9.092, 2.143, 17.146], [0.192, 5.745, 11.815], [3.166, 1.264, 8.173], [1.465, 8.93, 7.814], [0.239, 3.07, 11.729], [4.537, 6.543, 12.262], [2.218, 7.992, 5.489], [9.816, 0.399, 13.302], [6.352, 3.847, 14.795], [8.254, 5.712, 6.453], [1.72, 1.588, 10.295], [6.946, 0.243, 7.39], [0.093, 5.725, 15.776], [9.936, 8.892, 26.107], [2.932, 2.395, 24.538], [8.181, 4.799, 26.534], [8.185, 0.985, 25.019], [9.931, 2.397, 24.536], [4.683, 0.985, 25.022], [5.424, 3.298, 19.538], [8.126, 1.395, 22.83], [2.933, 7.643, 24.522], [1.184, 10.037, 26.539], [8.349, 4.053, 22.819], [8.187, 10.041, 26.54], [9.935, 5.116, 24.719], [6.435, 8.894, 26.111], [6.433, 10.37, 24.73], [1.186, 6.231, 25.002], [7.112, 7.065, 20.722], [4.746, 3.685, 22.917], [4.681, 10.041, 26.545], [3.268, 1.024, 13.223], [9.939, 7.643, 24.519], [2.935, 3.648, 26.12], [6.434, 3.652, 26.115], [8.182, 2.355, 26.491], [3.128, 2.786, 22.4], [9.933, 3.65, 26.118], [9.936, 10.37, 24.723], [1.595, 8.696, 18.091], [3.209, 1.228, 18.557], [8.338, 5.418, 21.234], [4.686, 2.353, 26.495], [4.324, 8.857, 22.088], [6.195, 7.787, 22.402], [1.184, 0.984, 25.018], [6.589, 3.017, 22.566], [1.22, 6.482, 22.952], [1.184, 7.595, 26.478], [10.159, 7.726, 22.37], [1.185, 4.793, 26.535], [10.046, 2.859, 22.361], [0.922, 4.408, 19.1], [1.493, 8.794, 21.882], [6.434, 5.117, 24.714], [8.187, 7.601, 26.473], [6.43, 2.396, 24.535], [2.936, 5.114, 24.721], [2.914, 7.353, 22.309], [8.185, 6.234, 25.0], [8.118, 5.589, 19.064], [4.686, 4.798, 26.536], [9.516, 9.472, 21.429], [2.934, 8.892, 26.11], [1.251, 1.151, 22.771], [0.811, 0.069, 21.178], [1.18, 2.35, 26.492], [4.716, 6.477, 22.839], [1.319, 3.68, 22.313], [3.347, 3.479, 18.246], [6.436, 7.646, 24.521], [6.668, 9.639, 21.606], [6.471, 4.356, 20.954], [0.631, 7.294, 16.064], [3.554, 4.292, 20.653], [8.156, 6.826, 22.887], [4.688, 7.6, 26.473], [7.546, 7.615, 15.223], [4.89, 0.13, 21.238], [2.934, 10.368, 24.726], [9.863, 1.452, 20.883], [4.446, 1.071, 22.899], [4.685, 6.232, 25.0], [8.113, 0.445, 20.973], [6.369, 1.729, 20.918], [1.6, 0.82, 19.55], [1.385, 4.765, 15.645], [6.866, 2.718, 15.865], [9.246, 3.915, 18.48], [4.732, 0.092, 15.377], [2.557, 0.282, 16.87], [7.783, 0.544, 18.941], [3.199, 0.999, 15.092], [6.832, 7.724, 17.74], [6.049, 8.842, 15.951], [3.011, 6.017, 17.824], [10.363, 10.015, 16.126], [9.946, 1.522, 14.94], [1.948, 7.474, 12.607], [2.384, 9.136, 14.885], [4.43, 8.339, 17.036], [7.192, 0.062, 16.394], [1.363, 1.466, 14.988], [3.336, 4.728, 16.154], [3.248, 6.384, 14.766], [5.179, 4.712, 15.478], [4.969, 7.307, 19.756], [1.263, 8.999, 16.312], [9.408, 3.829, 20.533], [7.328, 3.163, 18.636], [2.497, 6.676, 20.28], [3.885, 1.894, 20.501], [6.484, 6.544, 18.978], [5.537, 5.096, 18.425], [5.916, 3.169, 13.368], [3.624, 7.579, 13.471], [9.679, 5.142, 16.96], [9.951, 6.523, 20.934], [3.623, 2.635, 15.626], [9.483, 4.339, 12.478], [3.992, 9.998, 19.446], [5.408, 1.685, 18.123], [2.532, 5.02, 19.352], [7.283, 1.544, 17.442], [9.673, 6.037, 14.437], [3.482, 8.135, 18.669]]}, "structure_after_r2SCAN": {"cell_angstrom": [10.5, 10.5, 32.0], "elements": "O O Si O Si O Si O O O O Si O Si O O Si O O O O O O Si O O O O Si O O O Si Si Si O O Si O O Si O Si O O Si Si O O Si O Si Si O Si Si O O O O O O O O O O O Si O O Si Si Hf O O Hf O Hf Hf O O O O O O Hf O Hf O O O O O Hf Hf O Hf Hf O O Hf Hf O O Hf Hf Hf O O Hf O Hf O O O O O O Hf Hf O O O Hf O Hf O O O O O O O O O O O O Hf O O O Hf Hf O O O O Zr O O O W O Zr O O Zr O O O O O Zr O O O W O O O O W O O W O O O Zr O O W W O Zr", "tags": "111000110001001010101111110011110111101001001100010100001011100110110101222222112212222211212222122111211211212111222212121211211121111121121121111111111111111111111111111111111111111111", "positions_angstrom": [[8.384, 4.377, 10.756], [3.542, 5.839, 10.029], [0.84, 7.293, 11.52], [10.055, 2.446, 9.251], [4.059, 4.326, 6.301], [10.076, 6.903, 8.093], [4.911, 6.41, 10.658], [8.035, 1.83, 12.396], [9.13, 8.247, 6.215], [6.52, 6.773, 8.056], [8.006, 0.011, 6.147], [4.233, 0.343, 12.095], [5.602, 4.932, 6.236], [1.937, 6.441, 5.994], [1.365, 7.532, 10.013], [5.473, 0.71, 6.884], [8.141, 6.688, 14.111], [7.048, 4.171, 8.288], [8.006, 6.936, 12.499], [9.766, 10.467, 8.0], [9.167, 0.433, 10.503], [5.463, 7.83, 10.089], [4.095, 0.596, 10.518], [3.24, 1.666, 9.714], [3.818, 3.168, 9.953], [10.113, 8.333, 11.734], [3.003, 5.303, 5.455], [2.064, 6.485, 7.619], [8.826, 0.435, 12.088], [7.396, 5.269, 14.298], [1.497, 4.171, 9.52], [5.729, 0.84, 12.401], [3.913, 1.186, 6.728], [8.513, 8.196, 11.6], [7.016, 4.128, 9.952], [5.266, 8.414, 14.127], [3.83, 9.327, 12.321], [9.46, 9.825, 6.51], [6.033, 5.305, 10.468], [7.665, 1.368, 8.341], [1.809, 9.397, 6.251], [8.086, 7.897, 10.066], [6.841, 5.403, 7.233], [6.835, 9.361, 8.26], [7.912, 9.573, 12.208], [0.757, 2.88, 10.207], [6.793, 7.977, 9.115], [0.389, 10.054, 5.726], [3.007, 0.001, 6.018], [6.503, 2.218, 12.088], [3.948, 2.685, 6.009], [3.076, 4.47, 9.308], [1.074, 7.456, 8.454], [0.328, 6.162, 5.688], [9.141, 1.09, 9.016], [9.542, 6.713, 6.566], [9.578, 3.417, 14.131], [3.537, 4.511, 7.782], [6.407, 2.728, 10.556], [9.243, 2.49, 16.926], [0.315, 5.808, 11.722], [3.166, 1.264, 8.173], [1.465, 8.93, 7.814], [0.265, 3.116, 11.703], [4.579, 6.578, 12.268], [2.218, 7.992, 5.489], [9.881, 0.449, 13.298], [6.363, 4.053, 14.588], [8.254, 5.712, 6.453], [1.748, 1.609, 10.289], [6.946, 0.243, 7.39], [0.214, 6.012, 15.509], [10.18, 9.612, 25.788], [3.177, 3.114, 24.22], [8.426, 5.518, 26.215], [8.429, 1.704, 24.7], [10.175, 3.116, 24.217], [4.928, 1.704, 24.703], [5.629, 3.86, 19.242], [8.396, 2.106, 22.527], [3.177, 8.362, 24.203], [1.428, 10.756, 26.22], [8.578, 4.77, 22.535], [8.432, 10.76, 26.221], [10.179, 5.835, 24.4], [6.679, 9.613, 25.792], [6.677, 11.089, 24.411], [1.43, 6.95, 24.683], [7.235, 7.672, 20.401], [4.992, 4.327, 22.591], [4.925, 10.76, 26.226], [3.313, 1.237, 13.141], [10.184, 8.362, 24.2], [3.179, 4.368, 25.801], [6.678, 4.371, 25.796], [8.426, 3.074, 26.172], [3.378, 3.439, 22.053], [10.177, 4.369, 25.799], [10.18, 11.089, 24.404], [1.647, 8.802, 17.918], [3.431, 1.801, 18.148], [8.561, 6.118, 20.936], [4.93, 3.072, 26.176], [4.576, 9.491, 21.698], [6.437, 8.459, 22.096], [1.428, 1.703, 24.699], [6.844, 3.709, 22.243], [1.45, 7.184, 22.644], [1.428, 8.314, 26.159], [10.408, 8.415, 22.045], [1.429, 5.512, 26.216], [10.292, 3.533, 22.043], [1.132, 4.897, 18.85], [1.744, 9.491, 21.549], [6.678, 5.836, 24.395], [8.431, 8.32, 26.154], [6.674, 3.115, 24.216], [3.18, 5.833, 24.402], [3.149, 8.042, 22.006], [8.429, 6.953, 24.681], [8.319, 6.128, 18.791], [4.93, 5.517, 26.217], [9.773, 10.155, 21.131], [3.178, 9.611, 25.791], [1.46, 1.856, 22.431], [1.041, 0.758, 20.83], [1.424, 3.069, 26.173], [4.947, 7.163, 22.544], [1.565, 4.371, 21.952], [3.569, 4.03, 18.055], [6.68, 8.366, 24.202], [6.914, 10.312, 21.396], [6.69, 4.997, 20.6], [0.721, 7.586, 15.72], [3.841, 4.899, 20.364], [8.401, 7.539, 22.563], [4.932, 8.319, 26.154], [7.737, 7.933, 14.997], [5.125, 0.784, 20.914], [3.178, 11.087, 24.407], [10.076, 2.13, 20.512], [4.655, 1.712, 22.577], [4.929, 6.952, 24.682], [8.351, 1.076, 20.718], [6.594, 2.376, 20.639], [1.804, 1.406, 19.158], [1.474, 5.016, 15.375], [6.942, 3.01, 15.674], [9.425, 4.387, 18.287], [4.846, 0.358, 15.167], [2.695, 0.293, 16.815], [7.903, 0.958, 18.738], [3.201, 1.065, 15.002], [7.069, 8.25, 17.473], [6.258, 9.208, 15.672], [3.164, 6.461, 17.602], [10.409, 10.27, 16.16], [9.976, 1.708, 14.861], [2.014, 7.563, 12.604], [2.437, 9.557, 14.736], [4.653, 8.734, 16.763], [7.397, 0.452, 16.155], [1.402, 1.678, 14.896], [3.35, 4.96, 16.076], [3.36, 6.766, 14.838], [5.007, 4.711, 15.131], [5.08, 7.75, 19.358], [1.316, 9.254, 16.194], [9.622, 4.495, 20.302], [7.543, 3.625, 18.365], [2.64, 7.27, 20.068], [4.072, 2.469, 20.167], [6.656, 7.04, 18.666], [5.805, 5.585, 18.005], [6.07, 3.354, 13.151], [3.732, 7.745, 13.393], [9.821, 5.524, 16.734], [10.163, 7.22, 20.608], [3.508, 2.602, 15.978], [9.552, 4.463, 12.382], [4.243, 10.586, 19.132], [5.616, 2.162, 17.917], [2.689, 5.634, 19.173], [7.446, 1.932, 17.225], [9.732, 6.194, 14.205], [3.671, 8.787, 18.375]]}, "run_times": ["melt and quench of 2 cells with the learned potential PET-MAD, 64 runs (186 atoms): 4,592 to 6,851 s each on 4 vCPUs (AMD EPYC).", "r²SCAN relaxation, 128 runs (186 atoms): 148 to 1,033 s each on 16 vCPUs (AMD EPYC, Intel Xeon).", "HSE06 single point, 4 runs (186 atoms): 611 to 1,264 s each on 16 vCPUs (AMD EPYC, Intel Xeon)."]}